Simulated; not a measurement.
{"material": "amorphous Si₅₁La₃₆Al₁₃ oxynitride with 21% N", "family": "silicate, aluminate and oxynitride glasses", "design": {"Al": 13, "Mg": 0, "Sr": 0, "La": 36, "Y": 0, "Sc": 0, "Ta": 0, "Ti": 0, "nitrogen": 21}, "nominal_atomic_percent": {"Si": 19.7, "La": 13.91, "Al": 5.02, "O": 48.48, "N": 12.89}, "method": "A learned potential (a NEP fitted to r²SCAN) cooled 16 melts of about 400 atoms from 3773 K at 7 K/ps in LAMMPS. Anions were kept from pairing in the melts, and any percentage of N in the name is of the anions. The densities and neighbours are the potential's, at 300 K, over the 16 that stayed amorphous. The mean coordination counts the anions around a cation, which lie within 2.4 Å of Al, 3.2 Å of La and 2.1 Å of Si, or 0.1 Å more for nitrogen. The neighbours are counted in the same way. The rest are means over small cells, which the potential quenched faster. r²SCAN in the DFT code relaxed the atoms without spin, in a cell whose volume the potential had set, and HSE06 was run on the result. A gap lies between a cell's highest filled and lowest empty levels at Γ, so tail and defect states count. The formation energy is from the elements' crystals and O₂ and N₂ molecules, with no correction. The quench is many orders of magnitude faster than any real melt's, and the glass has no hydrogen or pores, so a deposited film may be denser or lighter. This composition may crystallise, unmix or lose nitrogen when it is really melted.", "check_against_measurements": {"summary": "This method's density was compared with 56 measurements on bulk silicate, aluminate and oxynitride glasses, of which 23 were new after the potential's last refit. It was 4% low on average and 11% low at worst, in the only glass with Ta, and a change between two glasses was off by 3.7% (root mean square). Only one glass had Ti, and every one with nitrogen also had Mg, Sr, Sc, Y or La. The number density is the same quantity over the known mean mass, so it has the same errors. No deposited film was compared, and nor was any gap, formation energy or coordination number.", "properties": {"density": {"bar": "met", "least_change_taken_as_resolved": "8%"}, "number density": {"bar": "met", "least_change_taken_as_resolved": "8%"}}}, "density_g_per_cm3": {"mean": 4.251, "standard_error": 0.008}, "atoms_per_nm3": {"mean": 71.574, "standard_error": 0.116}, "mean_coordination": {"mean": 5.193, "standard_error": 0.01}, "formation_energy_ev_per_atom": {"mean": -2.836, "standard_error": 0.014}, "r2scan_gap_ev": {"mean": 3.367, "standard_error": 0.119}, "hse06_gap_ev": {"mean": 4.444, "standard_error": 0.157}, "each_glass_density_g_per_cm3": [4.261, 4.245, 4.189, 4.271, 4.193, 4.249, 4.294, 4.253, 4.268, 4.295, 4.25, 4.27, 4.243, 4.223, 4.284, 4.224], "neighbours": {"Al": {"O": {"number": 3.349, "distance_angstrom": 1.798}, "N": {"number": 0.822, "distance_angstrom": 1.881}}, "La": {"O": {"number": 6.047, "distance_angstrom": 2.582}, "N": {"number": 1.204, "distance_angstrom": 2.717}}, "Si": {"O": {"number": 2.668, "distance_angstrom": 1.649}, "N": {"number": 1.334, "distance_angstrom": 1.717}}}, "small_cells": {"asked": 6, "relaxed": 6, "with_hse06": 6, "whose_relaxation_ended_early": 0, "with_crystalline_order": 0}, "run_times": ["a learned potential's quench at 7 K/ps in LAMMPS, 4 melts to a run, 4 runs (399 to 401 atoms): 3,533 to 4,432 s each on 4 vCPUs (AMD EPYC).", "a learned potential's quench of 6 small cells in LAMMPS (80 atoms): 250 s on 4 vCPUs (AMD EPYC).", "r²SCAN relaxation, 6 runs (78 to 83 atoms): 50 to 83 s each on 16 vCPUs (Intel Xeon).", "r²SCAN single point, 6 runs (78 to 83 atoms): 6 to 21 s each on 16 vCPUs (AMD EPYC, Intel Xeon).", "HSE06 single point, 6 runs (78 to 83 atoms): 15 to 74 s each on 16 vCPUs (AMD EPYC, Intel Xeon)."]}